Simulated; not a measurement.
{"material": "amorphous Hf₂La₂O₇ on InGaP₂", "family": "amorphous insulators on silicon, germanium and other cubic channels", "design": {"channel": "InGaP2", "host": "La", "guest": "Hf", "share": 0.5, "nitrogen": 0}, "what": "one cell of amorphous Hf₂La₂O₇", "formula": "Hf18La18O63", "method": "Quenched from the melt with the learned potential PET-MAD, which also gave the vibrations, and relaxed with its cell in r²SCAN (our DFT code). The gap with vibrations is from one snapshot, so its difference from the gap at rest is noisy. A gap is at Γ. It passes over one filled level for every 20 anions, and up to as many empty ones that are spread over fewer than ten atoms. The optical permittivity is from r²SCAN in VASP.", "check_against_measurements": {"summary": "This method failed its check, against internal photoemission from one group on 12 channels and photoemission from seven groups on silicon. Between channels, a change in the insulator's conduction edge over the channel's valence edge was 0.68 eV off (root mean square), where 0.5 was allowed and predicting no change gives 0.70. A change of insulator was 0.69 eV off for electrons, against 0.64, and 0.87 for holes, against 0.92. Without silica, both were about twice as far off as predicting no change. Against internal photoemission, the conduction edges of insulators other than silica lay 0.5 eV too low on silicon, on average, and 0.5 eV too high on germanium. Barriers for holes were 0.7 eV too high on average, and Al₂O₃'s and HfO₂'s on silicon 0.9 to 2.3 eV too high. Nine of the alloy channels weren't compared, SiGe among them. The channel's gap, which the barrier for electrons subtracts, is unchecked, as are the density, the permittivity and the bonds.", "properties": {}}, "caveats": ["By our own rule, a cell is partly crystallised if its cations' strongest Bragg peak is over half a perfect crystal's. Glassy ones have 0.15 to 0.4 of it, and some lie between.", "The hybrid's gaps of these glasses can miss those of real films by about 2 eV either way. Silica's is 9.9 eV against a measured 8.9 (Afanas'ev and Stesmans, 2000)."], "quench_ps": 13.8, "partly_crystallised": true, "density_g_cm3": 7.406, "optical_permittivity_zz": 4.053, "gap_ev": {"r2scan": 4.274, "hse06": 5.352, "dielectric_dependent_pbe0": 6.068, "dielectric_dependent_pbe0_with_vibrations": 5.652}, "cations": {"Hf": {"anions_around": 5.889, "median_bond_angstrom": 2.08}, "La": {"anions_around": 7.222, "median_bond_angstrom": 2.493}}, "largest_force_left_ev_angstrom": 0.038, "structure_from_learned_potential": {"lattice_angstrom": [[11.485, 0.0, 0.0], [0.0, 11.485, 0.0], [0.0, 0.0, 11.485]], "sites_fractional": [["O", 0.1312, 0.0699, 0.9553], ["Hf", 0.7515, 0.5244, 0.1637], ["Hf", 0.7255, 0.6929, 0.603], ["Hf", 0.7766, 0.7774, 0.1811], ["O", 0.219, 0.2762, 0.4712], ["O", 0.5193, 0.2303, 0.9605], ["O", 0.3438, 0.8293, 0.7368], ["Hf", 0.5681, 0.253, 0.2636], ["Hf", 0.718, 0.6117, 0.8806], ["La", 0.1805, 0.8449, 0.4693], ["O", 0.8712, 0.16, 0.0456], ["O", 0.0933, 0.8671, 0.6714], ["Hf", 0.0947, 0.0852, 0.1287], ["La", 0.5701, 0.4392, 0.5757], ["O", 0.0351, 0.3752, 0.8134], ["O", 0.0922, 0.6656, 0.1207], ["O", 0.777, 0.9211, 0.2861], ["O", 0.3464, 0.6987, 0.5157], ["La", 0.2389, 0.321, 0.2598], ["O", 0.6219, 0.4044, 0.1752], ["La", 0.5034, 0.6829, 0.36], ["Hf", 0.0856, 0.7985, 0.0124], ["O", 0.8643, 0.8109, 0.6003], ["O", 0.2496, 0.8346, 0.9682], ["O", 0.4183, 0.9584, 0.1079], ["La", 0.7075, 0.1613, 0.6853], ["O", 0.8674, 0.6528, 0.2535], ["La", 0.9448, 0.5294, 0.4131], ["O", 0.758, 0.2118, 0.2669], ["Hf", 0.879, 0.4146, 0.6996], ["O", 0.4912, 0.1012, 0.3325], ["O", 0.1336, 0.6291, 0.3807], ["La", 0.2244, 0.9877, 0.7886], ["O", 0.66, 0.6004, 0.4715], ["O", 0.0315, 0.3527, 0.3259], ["O", 0.2679, 0.8151, 0.2769], ["O", 0.543, 0.8623, 0.9503], ["Hf", 0.2641, 0.557, 0.4942], ["O", 0.7235, 0.779, 0.7963], ["O", 0.8192, 0.0701, 0.5411], ["O", 0.9568, 0.8246, 0.897], ["O", 0.3559, 0.4655, 0.6129], ["La", 0.6469, 0.9747, 0.4375], ["O", 0.871, 0.4172, 0.0749], ["O", 0.8226, 0.4321, 0.2928], ["O", 0.6406, 0.586, 0.7181], ["Hf", 0.8003, 0.0615, 0.1768], ["O", 0.8657, 0.5439, 0.8327], ["O", 0.0362, 0.981, 0.4672], ["Hf", 0.9474, 0.9683, 0.6176], ["O", 0.1277, 0.6423, 0.8825], ["O", 0.3964, 0.6659, 0.1554], ["La", 0.1778, 0.3502, 0.6706], ["O", 0.0361, 0.9201, 0.1239], ["O", 0.3282, 0.387, 0.8702], ["O", 0.5327, 0.3096, 0.4222], ["O", 0.2337, 0.4844, 0.1254], ["O", 0.6336, 0.1132, 0.1215], ["O", 0.3096, 0.9938, 0.4497], ["Hf", 0.9168, 0.2993, 0.2075], ["O", 0.7802, 0.919, 0.0618], ["O", 0.643, 0.6722, 0.2073], ["O", 0.7471, 0.3491, 0.6081], ["O", 0.4127, 0.0568, 0.86], ["O", 0.815, 0.2851, 0.8161], ["La", 0.438, 0.4671, 0.0514], ["La", 0.7095, 0.289, 0.988], ["La", 0.3085, 0.6343, 0.7711], ["La", 0.528, 0.8927, 0.7353], ["O", 0.8713, 0.0182, 0.7796], ["Hf", 0.4063, 0.7881, 0.0288], ["La", 0.3974, 0.169, 0.5192], ["O", 0.4197, 0.2997, 0.1835], ["Hf", 0.2313, 0.6391, 0.2281], ["O", 0.3342, 0.5243, 0.3359], ["Hf", 0.5301, 0.0404, 0.9935], ["O", 0.9921, 0.366, 0.5752], ["Hf", 0.4115, 0.2412, 0.8228], ["O", 0.7883, 0.6734, 0.0325], ["O", 0.5218, 0.274, 0.6984], ["Hf", 0.3701, 0.9733, 0.2809], ["O", 0.509, 0.8708, 0.3257], ["O", 0.5509, 0.0496, 0.6032], ["O", 0.6623, 0.0354, 0.8677], ["O", 0.6425, 0.489, 0.9731], ["O", 0.0482, 0.122, 0.6698], ["O", 0.9628, 0.123, 0.2512], ["La", 0.0221, 0.1846, 0.4626], ["O", 0.1445, 0.5769, 0.6278], ["O", 0.6099, 0.8153, 0.5591], ["O", 0.2895, 0.1788, 0.7087], ["La", 0.9875, 0.1784, 0.8638], ["La", 0.9989, 0.6918, 0.7287], ["Hf", 0.7955, 0.9073, 0.8891], ["O", 0.0763, 0.2718, 0.1065], ["O", 0.4293, 0.6456, 0.9259], ["O", 0.2335, 0.0957, 0.2273], ["O", 0.8702, 0.5732, 0.6042], ["La", 0.0681, 0.4813, 0.996]]}, "structure_after_r2scan": {"lattice_angstrom": [[11.866, 0.313, -0.117], [0.313, 10.954, -0.139], [-0.117, -0.139, 11.605]], "sites_fractional": [["O", 0.099, 0.0119, 0.9646], ["Hf", 0.7499, 0.5119, 0.1569], ["Hf", 0.7427, 0.6944, 0.6219], ["Hf", 0.7809, 0.7774, 0.1639], ["O", 0.241, 0.3369, 0.4646], ["O", 0.4955, 0.2388, 0.9792], ["O", 0.3352, 0.8491, 0.7012], ["Hf", 0.5695, 0.2547, 0.2822], ["Hf", 0.6297, 0.6487, 0.8801], ["La", 0.2103, 0.8511, 0.495], ["O", 0.8423, 0.194, 0.0598], ["O", 0.101, 0.8578, 0.6786], ["Hf", 0.0932, 0.0576, 0.1372], ["La", 0.5781, 0.4481, 0.6066], ["O", 0.0117, 0.4107, 0.7908], ["O", 0.1246, 0.6625, 0.1018], ["O", 0.7698, 0.917, 0.277], ["O", 0.3573, 0.6781, 0.5233], ["La", 0.244, 0.3057, 0.2591], ["O", 0.6281, 0.3898, 0.1779], ["La", 0.5135, 0.6659, 0.3711], ["Hf", 0.1008, 0.8041, 0.9949], ["O", 0.8797, 0.8069, 0.6211], ["O", 0.2666, 0.8345, 0.9557], ["O", 0.4346, 0.952, 0.1145], ["La", 0.707, 0.1437, 0.703], ["O", 0.8753, 0.6408, 0.2229], ["La", 0.9604, 0.5318, 0.394], ["O", 0.7291, 0.1624, 0.3281], ["Hf", 0.8614, 0.4125, 0.6856], ["O", 0.4856, 0.1054, 0.3386], ["O", 0.1468, 0.6215, 0.3815], ["La", 0.227, 0.9974, 0.7949], ["O", 0.6632, 0.5903, 0.4969], ["O", 0.0532, 0.378, 0.2856], ["O", 0.2764, 0.816, 0.2967], ["O", 0.538, 0.8482, 0.9343], ["Hf", 0.2782, 0.5236, 0.4885], ["O", 0.7102, 0.7876, 0.7812], ["O", 0.8157, 0.0544, 0.5571], ["O", 0.9576, 0.7971, 0.8982], ["O", 0.3766, 0.4494, 0.625], ["La", 0.6481, 0.9787, 0.4304], ["O", 0.8808, 0.437, 0.0583], ["O", 0.8323, 0.4051, 0.2808], ["O", 0.5363, 0.6543, 0.7244], ["Hf", 0.7882, 0.0729, 0.1802], ["O", 0.7376, 0.5451, 0.7487], ["O", 0.034, 0.0089, 0.4912], ["Hf", 0.9614, 0.9689, 0.6366], ["O", 0.1526, 0.6471, 0.8721], ["O", 0.3954, 0.6674, 0.1542], ["La", 0.1472, 0.3295, 0.653], ["O", 0.06, 0.8885, 0.1469], ["O", 0.3055, 0.394, 0.887], ["O", 0.5333, 0.3284, 0.4352], ["O", 0.2502, 0.4695, 0.1333], ["O", 0.6299, 0.1195, 0.1245], ["O", 0.3135, 0.0111, 0.4503], ["Hf", 0.9437, 0.313, 0.1686], ["O", 0.8194, 0.9339, 0.0646], ["O", 0.6552, 0.6691, 0.2047], ["O", 0.7531, 0.3164, 0.5924], ["O", 0.4099, 0.0654, 0.8651], ["O", 0.8142, 0.2886, 0.8134], ["La", 0.4414, 0.4585, 0.0736], ["La", 0.6858, 0.2942, 0.9672], ["La", 0.3373, 0.632, 0.75], ["La", 0.5215, 0.8901, 0.7147], ["O", 0.8706, 0.0148, 0.7947], ["Hf", 0.411, 0.7865, 0.0284], ["La", 0.4027, 0.1896, 0.5195], ["O", 0.4248, 0.2987, 0.1998], ["Hf", 0.2395, 0.6432, 0.2345], ["O", 0.3523, 0.5273, 0.3316], ["Hf", 0.5274, 0.043, 0.9956], ["O", 0.9754, 0.3471, 0.5528], ["Hf", 0.4071, 0.2555, 0.8276], ["O", 0.7462, 0.7291, 0.9943], ["O", 0.5507, 0.2982, 0.7606], ["Hf", 0.3744, 0.9694, 0.2887], ["O", 0.5084, 0.8619, 0.3375], ["O", 0.5497, 0.0677, 0.6017], ["O", 0.6627, 0.0367, 0.8881], ["O", 0.6538, 0.5049, 0.9898], ["O", 0.0608, 0.1203, 0.7179], ["O", 0.9561, 0.1293, 0.238], ["La", 0.9049, 0.1862, 0.4435], ["O", 0.1604, 0.5567, 0.6175], ["O", 0.6343, 0.8236, 0.5567], ["O", 0.3013, 0.1888, 0.7015], ["La", 0.9742, 0.1843, 0.8853], ["La", 0.0199, 0.6716, 0.7217], ["Hf", 0.8013, 0.8876, 0.8961], ["O", 0.0799, 0.2492, 0.0709], ["O", 0.4584, 0.6304, 0.9324], ["O", 0.2366, 0.0827, 0.2167], ["O", 0.8858, 0.5698, 0.5908], ["La", 0.1238, 0.4797, 0.98]]}, "run_times": ["r²SCAN and HSE06 on the channel's crystal in our DFT code (8 atoms): 85 s on 16 vCPUs (Intel Xeon).", "melt, quench and vibrations of the glass with PET-MAD, 6 runs (99 atoms): 818 to 2,254 s each on 4 vCPUs (AMD EPYC, Intel Xeon).", "r²SCAN relaxation of the glass in our DFT code, 6 runs (99 atoms): 129 to 934 s each on 16 vCPUs (AMD EPYC, Intel Xeon).", "levels of the glass in our DFT code, once with HSE06 and twice with dielectric-dependent PBE0, 6 runs (99 atoms): 466 to 1,230 s each on 16 vCPUs (AMD EPYC, Intel Xeon).", "melt and quench of the insulator on the channel with PET-MAD, 10 runs (221 atoms): 504 to 1,746 s each on 16 vCPUs (AMD EPYC, Intel Xeon).", "r²SCAN relaxation of the stack in our DFT code, 10 runs (221 atoms): 222 to 866 s each on 16 vCPUs (AMD EPYC, Intel Xeon)."]}